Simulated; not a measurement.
{"material": "amorphous Si₇₃Y₂₇ oxynitride with 34% N", "family": "silicate glasses and oxynitrides", "design": {"base": "Si", "second": "Y", "second_percent": 27, "third": null, "third_percent": 0, "fourth": null, "fourth_percent": 0, "nitrogen": 34}, "nominal_atomic_percent": {"N": 20.89, "O": 40.56, "Si": 28.14, "Y": 10.41}, "method": "One cell of this glass, which learned potentials quenched from the melt and DFT then relaxed. One cell's values scatter about the glass's. Springs kept the hot anions from pairing. So fast a quench leaves more disorder than a real glass has, and the composition may really crystallise or unmix. VASP then calculated the cells in r²SCAN+rVV10 at one k-point, without spin. A cell counts as relaxed if no force is over 0.15 eV/Å. A learned potential proposes how the ions follow a strain or a field, and directions in which it slides are pinned. That can leave one cell's modulus a fifth too high. The moduli are Voigt's averages, an upper bound. Neighbours are counted within 1.32 times the cation's usual distance to its three nearest anions, and their means are over the cations. The mean bond length averages each kind of bond's median. The formation energy is from the elements' crystals and molecules, whose runs had their own cutoff and k-meshes, with no correction. The electrons' responses are plain r²SCAN's. The spectrum is of independent electrons on a finer mesh, with the empty bands raised by HSE06's shift. Tauc's line is fitted where α is 30,000 to 200,000 per cm, and no gap is given where it ends well below the cells' lowest transitions. The index is at 633 nm, from ε∞ in a finite field, with that spectrum's dispersion.", "check_against_measurements": {"summary": "Against measurements on dense films and bulk glasses of oxides and oxynitrides, this method's mean error, and its root-mean-square error in a change, were: density 1% low and 5% (45 cases); Young's modulus 18% low and 21% (29 cases); index 1% high and 3% (34 cases); dielectric constant κ 3% low and 37% (76 cases); Tauc gap 13% low and 23% (31 cases, and 1 with no value). Over amorphous materials of all sorts, they were 1% high and 2% for 50 bond lengths, and 1% high and 13% for 53 coordination numbers. No formation energy or thermal conductivity was compared.", "properties": {"density": {"bar": "met", "least_change_taken_as_resolved": "12%"}, "Young's modulus": {"bar": "missed, with an error in a change of 21% (23% among films), against a bar of 11% and 64% for predicting no change", "least_change_taken_as_resolved": "26%"}, "refractive index": {"bar": "missed, with an error in a change of 4.1% among films, against a bar of 3.5% and 19% for predicting no change", "least_change_taken_as_resolved": "7%"}, "dielectric constant κ": {"bar": "missed, with an error in a change of 37% (45% among films), against a bar of 15% and 90% for predicting no change", "least_change_taken_as_resolved": "45%"}, "Tauc gap": {"bar": "missed, with an error in a change of 23%, against a bar of 9% and 39% for predicting no change", "least_change_taken_as_resolved": "26%"}, "mean bond length": {"bar": "missed, with an error in a change of 2.7% among films, against a bar of 2% and 22% for predicting no change", "least_change_taken_as_resolved": "4%"}, "mean coordination number": {"bar": "missed, with an error in a change of 13% (15% among films), against a bar of 10% and 69% for predicting no change", "least_change_taken_as_resolved": "17%"}}}, "atoms_in_the_cell": {"N": 22, "O": 42, "Si": 30, "Y": 10}, "density_g_per_cm3": 3.473, "youngs_modulus_gpa": 136.921, "mean_coordination": 4.575, "mean_bond_length_angstrom": 1.903, "formation_energy_ev_per_atom": -2.49, "bulk_modulus_gpa": 99.27, "shear_modulus_gpa": 53.901, "failures": [], "structure_from_the_learned_potential": {"cubic_cell_side_angstrom": 10.908, "positions_angstrom": {"N": [[2.755, 1.432, 5.161], [10.281, 9.47, 5.655], [9.276, 3.203, 10.858], [7.614, 9.453, 6.422], [2.659, 8.954, 9.425], [9.998, 10.517, 3.085], [4.364, 7.877, 2.129], [7.305, 4.892, 9.22], [2.488, 10.444, 6.943], [7.132, 1.341, 0.92], [8.498, 7.364, 10.588], [2.805, 3.764, 8.113], [0.938, 2.134, 9.364], [4.348, 5.981, 7.757], [9.384, 0.741, 10.254], [6.132, 6.399, 0.648], [3.036, 0.691, 0.106], [10.588, 7.776, 3.211], [5.926, 7.125, 5.832], [3.935, 5.095, 1.86], [5.634, 0.758, 6.208], [3.618, 5.898, 4.591]], "O": [[6.207, 0.84, 3.686], [8.304, 7.557, 4.641], [5.685, 4.292, 5.392], [0.828, 3.236, 6.547], [0.634, 1.84, 0.853], [8.086, 9.535, 9.2], [0.38, 1.961, 4.079], [4.878, 9.487, 10.717], [1.574, 9.695, 4.235], [5.415, 3.332, 7.978], [8.284, 6.639, 2.222], [4.62, 8.756, 7.492], [3.997, 10.022, 4.674], [2.512, 1.292, 2.592], [2.555, 3.491, 0.191], [9.432, 5.218, 4.021], [0.327, 6.143, 6.135], [9.009, 2.08, 2.948], [1.243, 7.956, 0.845], [2.207, 3.736, 3.627], [4.69, 2.256, 1.691], [6.642, 3.85, 0.682], [9.066, 0.337, 7.604], [8.906, 0.897, 5.156], [6.518, 7.661, 8.558], [2.295, 7.795, 6.827], [7.256, 2.075, 9.144], [7.968, 3.454, 6.927], [10.714, 9.577, 8.86], [4.357, 0.204, 8.814], [4.614, 10.518, 2.062], [10.631, 5.723, 1.249], [4.672, 4.62, 10.128], [6.838, 3.325, 3.01], [0.707, 6.972, 9.3], [1.796, 6.324, 2.861], [6.354, 9.36, 4.212], [5.962, 6.072, 3.378], [6.825, 8.872, 1.447], [10.831, 4.43, 8.452], [9.082, 7.057, 8.079], [2.765, 6.245, 10.593]], "Si": [[2.891, 5.133, 3.234], [3.349, 4.877, 0.28], [5.53, 10.741, 4.788], [4.298, 4.472, 8.414], [3.629, 10.3, 10.012], [10.483, 2.024, 10.518], [5.104, 6.354, 2.022], [1.935, 2.005, 10.778], [5.356, 5.75, 4.877], [2.974, 9.021, 7.671], [1.984, 2.133, 3.889], [9.211, 6.782, 3.59], [9.947, 1.122, 3.817], [1.118, 3.348, 8.154], [5.37, 7.254, 7.464], [7.082, 3.506, 8.291], [3.761, 0.938, 1.655], [1.838, 7.599, 10.239], [0.546, 6.939, 1.936], [2.537, 10.686, 5.3], [8.065, 7.856, 9.053], [8.996, 10.429, 6.165], [7.515, 7.377, 0.971], [10.763, 9.358, 4.046], [7.069, 8.332, 5.318], [6.267, 2.589, 1.688], [9.463, 10.491, 9.022], [8.105, 1.893, 10.558], [6.325, 5.034, 10.537], [5.133, 9.132, 1.364]], "Y": [[2.347, 5.574, 6.531], [7.783, 10.776, 2.437], [6.844, 2.51, 5.098], [8.846, 4.068, 2.124], [6.343, 10.454, 7.999], [0.023, 8.027, 7.323], [3.705, 1.598, 7.188], [9.833, 5.623, 9.947], [9.972, 4.495, 6.278], [3.148, 8.067, 3.952]]}}, "structure_relaxed_by_dft": {"cubic_cell_side_angstrom": 10.904, "positions_angstrom": {"N": [[2.766, 1.459, 5.145], [10.288, 9.479, 5.644], [9.27, 3.209, 10.832], [7.618, 9.441, 6.435], [2.65, 8.946, 9.399], [10.003, 10.507, 3.068], [4.351, 7.88, 2.178], [7.296, 4.896, 9.224], [2.506, 10.458, 6.921], [7.104, 1.362, 0.899], [8.499, 7.364, 10.597], [2.817, 3.758, 8.139], [0.936, 2.126, 9.364], [4.333, 5.994, 7.782], [9.379, 0.74, 10.259], [6.116, 6.41, 0.651], [3.032, 0.688, 0.113], [10.584, 7.763, 3.209], [5.926, 7.112, 5.845], [3.933, 5.088, 1.87], [5.653, 0.754, 6.204], [3.612, 5.862, 4.608]], "O": [[6.233, 0.831, 3.673], [8.314, 7.52, 4.674], [5.684, 4.279, 5.405], [0.893, 3.26, 6.534], [0.619, 1.845, 0.861], [8.09, 9.541, 9.218], [0.365, 1.964, 4.105], [4.852, 9.469, 10.73], [1.582, 9.699, 4.223], [5.425, 3.344, 7.971], [8.275, 6.65, 2.232], [4.615, 8.764, 7.476], [4.009, 10.036, 4.657], [2.487, 1.291, 2.587], [2.533, 3.498, 0.205], [9.426, 5.194, 4.006], [0.301, 6.136, 6.113], [9.009, 2.059, 2.919], [1.225, 7.954, 0.813], [2.144, 3.748, 3.585], [4.67, 2.273, 1.711], [6.655, 3.875, 0.714], [9.082, 0.331, 7.602], [8.908, 0.906, 5.156], [6.508, 7.692, 8.564], [2.294, 7.81, 6.766], [7.263, 2.07, 9.115], [7.98, 3.466, 6.919], [10.716, 9.556, 8.856], [4.351, 0.205, 8.816], [4.62, 10.532, 2.068], [10.638, 5.718, 1.239], [4.674, 4.604, 10.139], [6.835, 3.313, 3.025], [0.741, 6.929, 9.247], [1.804, 6.338, 2.86], [6.366, 9.337, 4.21], [5.959, 6.061, 3.391], [6.808, 8.875, 1.449], [10.814, 4.404, 8.426], [9.073, 7.062, 8.087], [2.779, 6.245, 10.59]], "Si": [[2.882, 5.13, 3.238], [3.348, 4.874, 0.292], [5.553, 10.728, 4.778], [4.305, 4.477, 8.423], [3.616, 10.29, 10.009], [10.475, 2.029, 10.51], [5.095, 6.36, 2.038], [1.931, 2.002, 10.785], [5.351, 5.74, 4.89], [2.969, 9.026, 7.645], [1.966, 2.146, 3.88], [9.21, 6.771, 3.594], [9.944, 1.111, 3.808], [1.132, 3.341, 8.159], [5.362, 7.26, 7.475], [7.088, 3.518, 8.283], [3.751, 0.943, 1.664], [1.842, 7.589, 10.212], [0.551, 6.943, 1.929], [2.545, 10.706, 5.278], [8.058, 7.862, 9.064], [8.996, 10.422, 6.16], [7.502, 7.379, 0.977], [10.766, 9.354, 4.034], [7.076, 8.316, 5.328], [6.25, 2.597, 1.694], [9.473, 10.488, 9.028], [8.096, 1.9, 10.543], [6.323, 5.041, 10.547], [5.111, 9.126, 1.389]], "Y": [[2.312, 5.564, 6.564], [7.797, 10.781, 2.39], [6.857, 2.504, 5.099], [8.831, 4.054, 2.116], [6.35, 10.461, 8.019], [0.006, 8.011, 7.301], [3.71, 1.601, 7.179], [9.837, 5.611, 9.932], [9.987, 4.441, 6.218], [3.147, 8.055, 4.027]]}}, "run_times": ["melt and quench on the learned potential PET-MAD-S 1.6 (with VASP's single points, to correct its pressure), 6 runs (96 to 104 atoms): 5,177 to 7,464 s each on 4 vCPUs (AMD EPYC).", "r²SCAN+rVV10 relaxation in VASP, 6 runs (96 to 104 atoms): 205 to 1,024 s each on 16 vCPUs (AMD EPYC, Intel Xeon).", "r²SCAN response to a field in VASP, 4 runs (96 to 101 atoms): 662 to 1,798 s each on 16 vCPUs (AMD EPYC, Intel Xeon).", "r²SCAN+rVV10 force constants in VASP, 4 runs (96 to 101 atoms): 414 to 732 s each on 16 vCPUs (AMD EPYC, Intel Xeon).", "r²SCAN+rVV10 elastic constants in VASP, 6 runs (96 to 104 atoms): 537 to 1,218 s each on 16 vCPUs (AMD EPYC, Intel Xeon).", "HSE06 levels in VASP, 4 runs (96 to 101 atoms): 149 to 223 s each on 16 vCPUs (AMD EPYC, Intel Xeon).", "r²SCAN optical spectrum in VASP, 4 runs (96 to 101 atoms): 440 to 911 s each on 16 vCPUs (AMD EPYC, Intel Xeon)."]}